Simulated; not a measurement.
{"formula": "RuSbS", "space_group": "P2_1/c", "property": "point defect", "of": {"defect": "O on S's site"}, "method": {"name": "r²SCAN supercell at one k-point, searched from several starting structures in PBEsol, corrected for its size, and set against HSE06's band edges", "program": "VASP 6.6.1, with our DFT code for the band edges and the permittivity, and pydefect 0.10.1 for the correction"}, "notes": ["Charges from +2 to −2 were calculated, in a supercell of 72 atoms whose images lie 11.7 Å apart. There, at one mean-value k-point, away from Γ, VASP relaxed 16 defect structures with PBEsol, and then, with r²SCAN, the best at each charge that the defect held. A relaxation stops, often at its first step in the second functional, once it is predicted to gain under 4 meV more in the first or 8 meV in the second, and that gain is counted. One that runs out of steps may have up to 50 meV left. The size correction (after Kumagai and Oba) uses a static permittivity of 26 to 28 by axis.", "O₂ is taken as no richer than at 1000 K and 1 bar, and all else is at 0 K."], "caution": "Some of these results are doubtful; see the notes after them.", "values": {"host_band_gap_eV": 1.54, "stable_charges": [0, -1, -2], "further_charges_may_be_stable": true, "transition_levels": [{"charges": "0/-1", "above_valence_band_eV": 1.23, "below_conduction_band_eV": 0.31}, {"charges": "-1/-2", "above_valence_band_eV": 1.39, "below_conduction_band_eV": 0.15}], "formation_energy_with_fermi_level_at_valence_band_top_eV": {"0": 1.44, "-1": 2.67, "-2": 4.06}, "formation_energy_with_fermi_level_in_mid_gap_eV": 1.44, "growth_for_these_energies": {"favours_the_defect": "most", "chemical_potentials_from_elements_at_0_K_eV": {"O": -2.06, "S": -1.18}, "in_equilibrium_with": ["elemental Ru", "solid RuSb₂ from the Materials Project", "solid Sb₂O₃ from the Materials Project"]}, "unpaired_electrons": {"0": 0, "-1": 1, "-2": 0}, "capture_of_a_carrier": {"charge_before": -1, "captures": "hole", "zero_phonon_line_eV": 1.23, "relaxation_energy_eV": 0.27, "mean_phonon_energy_meV": 27, "huang_rhys_factor": 9.8, "classical_barrier_to_nonradiative_capture_eV": 0.87, "emission_peak_if_radiative_eV": 0.96, "emission_width_at_300_K_eV": 0.29}}, "structure": {"cell": {"a": 6.221, "b": 6.158, "c": 6.232, "beta": 111.59}, "sites": [["Ru", "4e", 0.204, 0.0124, 0.1974], ["Sb", "4e", 0.3506, 0.6287, 0.1291], ["S", "4e", 0.1471, 0.1321, 0.8204]], "relaxed_in": "r²SCAN", "starting_structure": "a calculated one from the Materials Project"}, "ground_state": {"method": "r²SCAN", "program": "our DFT code", "energy_above_hull_meV_per_atom": 0, "magnetic_order": "none"}, "repeats": [{"of": "the study of a defect", "report": ["With r²SCAN, our DFT code recomputed the charge states that are stable or nearly so, on VASP's structures, with its own PAW files and elemental energies. The conditions of growth, the permittivity and HSE06's shift of the band edges weren't recomputed. Our DFT code's orbitals weren't examined, so VASP's runs decide which states count, and which of them move with a band edge. VASP's values are in brackets. Counting from the valence-band top, it has (+1/0) at 0.27 eV (0.26 eV); (0/−1) at 1.23 eV (1.23 eV); (−1/−2) at 1.39 eV (1.39 eV). The defect's formation energy in mid-gap is 1.55 eV (1.44 eV), and its emission peaks at 0.96 eV (0.96 eV). The band is 0.29 eV wide (0.29 eV) at 300 K, but that keeps the phonons' energy from VASP's forces. The light is that of the transition that was picked from VASP's levels, and its relaxation is 0.27 eV (0.27 eV).", "The repeat doesn't remove any doubt that the notes give."], "run_times": {"this_calculation": ["Our DFT code, r²SCAN single point, 6 runs (72 atoms, 1 k-point): from 50 s (charged cell) to 2.3 min (spin-polarised, charged cell) on 4 vCPUs (Intel Xeon), summing to 8.2 min.", "pydefect, finite-size charge corrections, 4 runs: 2 s each on 4 vCPUs (AMD EPYC), summing to 8 s.", "Our DFT code, r²SCAN single point with band energies (12 atoms, 96 k-points, bands at 26 k-points): 31 s on 4 vCPUs (Intel Xeon).", "Together these used 35 vCPU-minutes."]}}], "notes_on_the_results": {"notes": ["Aligned by the mean electrostatic potential, HSE06's valence-band top lies 0.35 eV below r²SCAN's, and its conduction-band bottom 0.14 eV above r²SCAN's, whose gap is 1.05 eV with the supercell's settings. These values leave out spin–orbit coupling, which hardly changes the ground state's gap. Unless it is said below, a deep level stays put while those edges move, so its depth changes by that edge's shift.", "At a charge of 0, it has 2 Ru at 2.15 to 2.25 Å and 1 Sb at 2.23 Å, where S had 3 Ru at 2.32 to 2.39 Å and 1 Sb at 2.59 Å (of which 1 Ru is now 2.67 Å away), and lies 0.3 Å off the site. At a charge of −1, with one unpaired electron and 64% of the atoms' spin on two Ru, it has 1 Sb at 2.14 Å and 3 Ru at 2.30 to 2.51 Å, where S had 3 Ru at 2.32 to 2.39 Å and 1 Sb at 2.59 Å. At a charge of +1, with one unpaired electron and 57% of the atoms' spin on two Ru, it has 2 Ru at 2.15 to 2.21 Å and 1 Sb at 2.21 Å, where S had 3 Ru at 2.32 to 2.39 Å and 1 Sb at 2.59 Å (of which 1 Ru is now 2.68 Å away), and lies 0.3 Å off the site. At a charge of −2, it has 1 Sb at 2.03 Å and 1 Ru at 2.35 Å, where S had 3 Ru at 2.32 to 2.39 Å and 1 Sb at 2.59 Å (of which 2 Ru are now 2.56 to 2.80 Å away), and lies 0.3 Å off the site.", "At a charge of −1 the defect can capture a hole from the valence-band top, which frees 1.23 eV. The atoms then move, by 2.0 amu^½ Å in mass-weighted distance, and give 0.27 eV to phonons, so the emission peaks at 0.96 eV. Of that relaxation, 0.03 eV is the correction for the cell's size, mostly for the ions' polarisation beyond it. The motion and its forces are only those within the cell. By the forces that set off that motion, the phonons' mean energy is 27 meV, and so the Huang–Rhys factor is 9.8. That makes the band 0.20 eV wide at half its height in the cold, and 0.29 eV at 300 K. The two states' parabolas cross 0.87 eV up, which is the classical barrier to capture without light. Any error in HSE06's gap passes into these energies. Stiff modes rule the phonons' mean energy, so the Huang–Rhys factor is a lower bound. In our tests in GaN, this method's emission peaks were 0.15 to 0.9 eV too low.", "This method has missed carriers that trap themselves on low-spin Co in its oxides, so it may miss one on Ru here, and a level near a band edge may in truth be deeper. That near the conduction-band bottom, and at so high a charge, (−1/−2) may not lie in the gap at all, given the error of the correction for the cell's size.", "The energy at a charge of +1 turns on whether one of its orbitals shifts with a band edge from r²SCAN to HSE06, so neither that nor its levels are settled. Whether a charge more positive than 0 is stable isn't known, since that turns on an energy that this method can't give.", "These numbers aren't settled, and are only for information. With the Fermi level at the valence-band top, the formation energy came out at 1.83 eV at a charge of +2 and 1.18 eV at +1. Counted from the valence-band top, the runs put the level (+1/0) at 0.26 eV.", "The charge −1 is stable by only 0.08 eV, which is within this method's error, so it may not be stable at all. An electron that might trap itself beside it wasn't sought. Only the nearest neighbours are listed, so longer bonds may be left out.", "The remaining notes are on the crystal's structure and ground state.", "Without spin–orbit coupling, a narrow gap in r²SCAN of a compound of Sb, Te, Hg or Tl can be too wide as well as too narrow."], "on_the_method": {"known_error": "This sort of defect wasn't checked systematically, but donors' levels deeper than 0.1 eV were 0.4 eV from measured ones on average, and anion vacancies' 0.6 eV; formation energies were 0.5 eV off for Schottky and Frenkel pairs, nearly all in halides, and a like calculation of neutral oxygen vacancies was 0.8 eV off."}}, "run_times": {"this_property": ["Our DFT code, r²SCAN single point (12 atoms, 40 k-points): 8 s on 4 vCPUs (Intel Xeon).", "Our DFT code, HSE06 single point with band energies (12 atoms, 72 k-points, bands at 6 k-points): 2.6 min on 16 vCPUs (Intel Xeon).", "Our DFT code, r²SCAN single point with band energies (12 atoms, 96 k-points, bands at 4 k-points): 9 s on 4 vCPUs (Intel Xeon).", "Our DFT code, r²SCAN DFPT Γ-point phonons, permittivity and Born charges with their ground state (12 atoms, 5×5×5 k-mesh, further k-points of its own for the field's response): 84 s on 16 vCPUs (AMD EPYC).", "pydefect, finite-size charge corrections, 18 runs: 2 to 3 s each on 4 vCPUs, summing to 49 s.", "Its runs, timed or not, include those on the perfect crystal, and any on an element, but not those behind its hull of competing phases."]}}